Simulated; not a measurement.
{"formula": "MnThSe3", "space_group": "Cmcm", "property": "lattice thermal conductivity", "of": {"temperature_K": 300}, "method": {"name": "the phonons' Boltzmann equation with three-phonon, four-phonon and isotope scattering but none by spins, and wave-like tunnelling between branches, on forces from r²SCAN", "program": "The DFT code, phono3py 4.13 and FourPhonon 1.3, with our own scripts for the force constants", "known_error": "In our test of r²SCAN near 300 K on 7 crystals with such strongly damped phonons, it was typically a factor of 1.4 from the measured value, and mostly too low. None of those was a metal or a magnet, or held hydrogen."}, "notes": ["The conductivity is a mean over directions, for the perfect lattice as it is at 0 K, whether or not that survives to this temperature.", "The force constants were fitted to the forces in 64 randomly displaced supercells, with Born charges found by perturbation theory with PBEsol+U, on the crystal as relaxed in that, with a U of 3.9 eV on Mn.", "The strongest bonds set the cubic forces' share, which says little of a loosely held atom.", "The carriers' medians are weighted by the heat that each mode carries, and that of the free path needn't be the product of the other two. These medians follow whichever modes still carry the heat, so more scattering can raise them.", "Branches are counted from the lowest at each wavevector.", "The phonons' mesh has 1,050 wavevectors, and a listed mode's share of the heat is that of all its equivalent wavevectors together. The modes nearest Γ also stand for the longer waves that the mesh misses, so their shares, and those of the lowest frequencies, depend on the mesh. The four-phonon rates are sampled at random, so the lifetime and share of a mode that is scattered mostly that way can be far off.", "Tunnelling between branches is in the conductivity, and is left out of the shares of the heat and of the medians.", "An element's sites are numbered in the order in which the structure lists them.", "The heat capacity and the diffusivity too are the vibrations' alone.", "Wavevectors q are in the reciprocal axes of the conventional cell. After ≡ comes the shortest equivalent one.", "The vibrations are calculated without spin–orbit coupling, which can shift them with such heavy atoms.", "The remaining notes are on the crystal's structure and ground state.", "A non-collinear magnetic order, of which none was calculated, may be lower.", "r²SCAN can choose the wrong magnetic order, or give one to a crystal that really has none."], "caution": "Some of these results are doubtful; see the notes after them.", "structure": {"cell": {"a": 4.056, "b": 12.742, "c": 9.34}, "sites": [["Mn", "4a", 0, 0, 0], ["Th", "4c", 0, 0.2502, 0.25], ["Se", "4c", 0, 0.9177, 0.25], ["Se", "8f", 0, 0.3566, 0.5586]], "relaxed_in": "r²SCAN", "starting_structure": "a measured one from the Crystallography Open Database"}, "values": {"conductivity_W_per_m_K": 1.1, "conductivity_by_axis_W_per_m_K": {"a": 1.1, "b": 0.78, "c": 1.5}, "isotopically_pure_conductivity_W_per_m_K": 1.1, "conductivity_in_100_nm_grains_W_per_m_K": 0.93, "conductivity_by_axis_within_one_100_nm_grain_W_per_m_K": {"a": 0.91, "b": 0.62, "c": 1.3}, "frequency_below_which_heat_is_carried_in_100_nm_grains_cm-1": {"50%": 49, "90%": 153}, "percent_of_heat_by_the_lowest_three_branches_in_100_nm_grains": 53, "lattice_thermal_diffusivity_mm2_per_s": 0.68, "isochoric_heat_capacity_MJ_per_m3_K": 1.66, "heat_carriers": {"median_free_path_nm": 11, "median_speed_km_per_s": 2.0, "median_lifetime_ps": 4.8, "percent_of_heat_capacity_that_carries_half_the_heat": 0.88}, "frequency_below_which_heat_is_carried_cm-1": {"50%": 37, "90%": 141}, "percent_of_heat_by_frequency_cm-1": {"0 to 20": 18, "20 to 40": 34, "40 to 60": 12, "60 to 80": 8, "80 to 100": 8, "100 to 120": 5, "120 to 140": 5, "140 to 160": 3, "160 to 180": 2, "over 180": 5}, "percent_of_heat_by_branch": {"1": 17, "2": 21, "3": 25, "4": 2, "5": 1, "6": 2, "7 to 30": 32}, "modes_that_carry_the_most_heat": [{"branch": 3, "at": "q = (0, 0, 1/7)", "equivalent_wavevectors": 2, "frequency_cm-1": 22, "speed_km_per_s": 4.2, "lifetime_ps": 33, "percent_of_heat": 3.8}, {"branch": 3, "at": "q = (1/15, 0, 1/7)", "equivalent_wavevectors": 4, "frequency_cm-1": 32, "speed_km_per_s": 4.2, "lifetime_ps": 19, "percent_of_heat": 3.7}, {"branch": 3, "at": "q = (0, 1/5, 1/7)", "equivalent_wavevectors": 4, "frequency_cm-1": 29, "speed_km_per_s": 3.9, "lifetime_ps": 21, "percent_of_heat": 3.6}, {"branch": 1, "at": "q = (1/15, 1/5, 0)", "equivalent_wavevectors": 4, "frequency_cm-1": 16, "speed_km_per_s": 2.0, "lifetime_ps": 66, "percent_of_heat": 3.1}, {"branch": 3, "at": "q = (0, 1/5, 0)", "equivalent_wavevectors": 2, "frequency_cm-1": 18, "speed_km_per_s": 3.4, "lifetime_ps": 35, "percent_of_heat": 2.6}, {"branch": 3, "at": "q = (1/15, 0, 0)", "equivalent_wavevectors": 2, "frequency_cm-1": 24, "speed_km_per_s": 4.3, "lifetime_ps": 19, "percent_of_heat": 2.5}, {"branch": 2, "at": "q = (1/15, 0, 0)", "equivalent_wavevectors": 2, "frequency_cm-1": 13, "speed_km_per_s": 2.3, "lifetime_ps": 48, "percent_of_heat": 1.8}, {"branch": 2, "at": "q = (0, 0, 1/7)", "equivalent_wavevectors": 2, "frequency_cm-1": 12, "speed_km_per_s": 2.3, "lifetime_ps": 53, "percent_of_heat": 1.8}], "heat_capacity_weighted_anharmonic_linewidth_percent_of_frequency": 6.6, "cubic_forces_at_classical_thermal_displacements_percent_of_harmonic": 18, "four_phonon_percent_of_heat_carrying_phonons_scattering": 16, "tunnelling_percent_of_conductivity": 20}, "ground_state": {"method": "r²SCAN", "program": "dft", "energy_above_hull_meV_per_atom": 6, "magnetic_order": "antiferromagnetic"}, "notes_on_the_results": {"notes": ["The forces are those of the antiferromagnetic state that was calculated, at 0 K. Its spins then have less symmetry than the crystal, so the fit averages the force constants over their domains, and misses the harmonic forces by 0.3%. Heat that the spins carry is left out, and so is their scattering of phonons. That scattering would lower the lattice's part, above all where the spins are disordered. In our test at 300 K, MnF₂, MnO and MnTe, and NiO and Fe₂O₃ with a U, came out at 0.7 to 1.4 times their measured conductivities, but Cr₂O₃ at 3.4 times.", "The conductivity would be 19% higher without four-phonon scattering, and unchanged in the relaxation-time approximation.", "Our own correction for the longest sound waves, which phono3py's mesh samples poorly, gives 10% of the conductivity.", "The grains' walls are taken to scatter every phonon. The conductivity in grains includes 0.23 W/(m K) of tunnelling, which was calculated again with the walls' scattering added to the modes' widths. The values by axis within one grain include tunnelling.", "Tunnelling isn't calculated again for the mean values without four-phonon scattering and with one isotope of each element, but is held at 0.23 W/(m K).", "By the fitted force constants, the lowest optical mode at Γ is 53 cm⁻¹, moving the atoms mostly along a, with 90% of its kinetic energy on Mn and 10% on Se (10% on Se2); and the lowest mode of the waves that double the cell, at the zone-boundary point q = (1, 0, 0) ≡ (0, 1, 0), is 38 cm⁻¹, moving the atoms mostly along a, with 61% of its kinetic energy on Th and 39% on Se (23% on Se2 and 16% on Se1). Under 40 cm⁻¹ the fit can be off by tens of cm⁻¹, and can hide a weak instability. A mode can be low because its atoms are heavy, so these shares needn't show which atom is held most loosely.", "At 300 K its phonons are strongly damped. Heat then also shifts their frequencies, which is left out, and can change the value by a third or more.", "A separate calculation of its harmonic spectrum, by frozen waves, found no imaginary mode at its own wavevectors.", "The remaining notes are on the crystal's structure and ground state.", "Without a U, the gap in r²SCAN of a compound with moments on an open d shell can be several times too narrow."]}, "run_times": {"this_property": ["Drawing of randomly displaced supercells: 2 s on 4 vCPUs (AMD EPYC).", "r²SCAN single point, 68 runs (spin-polarised): from 30 s (60 atoms, 4 k-points) to 3.7 min (100 atoms, 9 k-points) on 16 vCPUs, summing to 91 min.", "PBEsol+U single point (20 atoms, 20 k-points, spin-polarised): 36 s on 4 vCPUs (AMD EPYC).", "PBEsol+U single point, 2 runs (20 atoms, spin-polarised): 22 s (80 k-points) and 34 s (96 k-points) on 16 vCPUs (AMD EPYC).", "PBEsol+U relaxation (20 atoms, 40 k-points, spin-polarised, 6 steps): 32 s on 16 vCPUs (AMD EPYC).", "PBEsol+U single point with band energies, 3 runs (20 atoms, 80 k-points, spin-polarised): from 28 s (bands at 10 k-points) to 62 s (bands at 103 k-points) on 16 vCPUs (AMD EPYC), summing to 2.1 min.", "PBEsol+U DFPT permittivity and Born charges with their ground state (20 atoms, 48 k-points, further k-points of its own for the field's response, spin-polarised): 4.2 min on 16 vCPUs (AMD EPYC).", "phono3py and FourPhonon, phonon Boltzmann transport with three-phonon scattering and randomly sampled four-phonon processes, after a fit of force constants to given forces (10 atoms, 1,050 three-phonon q-points): 3.7 min on 16 vCPUs (AMD EPYC).", "Together these used 27 vCPU-hours."]}}